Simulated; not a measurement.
{"formula": "Co2Ni2Pt7", "space_group": "P-1", "property": "magnetic ground state among collinear orders", "method": {"name": "r²SCAN", "program": "dft", "known_error": "On metals of V to Ni other than oxides and halides in our tests, it told rightly whether a magnet has a net moment or is an antiferromagnet in 82 of 96, made strong magnets' net moments 14% too large on average, and gave moments to 13 of 22 that have no magnetic order. Its competing phases and elements may have used any of our builds. Put on one zero, their energies agreed within 0.13 meV per atom in nine of ten, but about one magnetic run in fifty ended in another state."}, "notes": ["The moments are spins alone, and a site's is that within a sphere whose radius is about 0.4 of its atom's shortest bond.", "A label such as Pt1 counts that element's sites, in the structure's order.", "The values with spin–orbit coupling rest on a further run, with no atom moved and the spins started along c. All the others leave it out.", "Moments that are too large can reverse the polarisation's sign, as they do in iron.", "r²SCAN puts the magnetic metals Cr, Fe and Co too low in energy beside many of their compounds, so one that has been made can seem unstable, most of all where that element is among its competing phases.", "In our tests r²SCAN made most magnetic metals' net moments too large, a few by over half. A weak moment can be several times too large, and even a large one may not be real."], "caution": "Some of these results are doubtful; see the notes after them.", "values": {"magnetic_order": "ferromagnetic", "kind_of_order_is_decided_in_this_method": true, "net_moment_μB_per_formula_unit": 8.53, "magnetisation_T": 0.65, "site_moments_μB": {"Co": 2.22, "Ni": 1.05, "Pt1": 0.35, "Pt2": 0.37, "Pt3": 0.35, "Pt4": 0.33}, "spin_polarisation_at_fermi_level_percent": -49, "with_spin_orbit": {"sizes_of_spin_moments_μB": {"Co": 2.21, "Ni": 1.02, "Pt": 0.33}, "net_spin_moment_μB_per_formula_unit": 8.36}, "without_it_on_the_same_k_points": {"sizes_of_spin_moments_μB": {"Co": 2.23, "Ni": 1.06, "Pt": 0.36}, "net_spin_moment_μB_per_formula_unit": 8.66}, "list_of_orders": [{"order": "parallel spins", "energy_meV_per_magnetic_atom": 0}, {"order": "spins opposed in none of the Co–Co pairs at 2.65 Å, none of the Ni–Ni pairs at 2.71 Å, none of the Co–Ni pairs at 2.76 Å and all at 3.75 Å", "energy_meV_per_magnetic_atom": 56}, {"order": "spins opposed in all of the Co–Co pairs at 2.65 Å, none of the Ni–Ni pairs at 2.71 Å, none of the Co–Ni pairs at 2.76 Å and none at 3.75 Å", "energy_meV_per_magnetic_atom": 58}, {"order": "Co opposed to Ni (spins opposed in none of the Co–Co pairs at 2.65 Å, none of the Ni–Ni pairs at 2.71 Å, all of the Co–Ni pairs at 2.76 Å and all at 3.75 Å)", "energy_meV_per_magnetic_atom": 100}]}, "structure": {"cell": {"a": 4.649, "b": 6.082, "c": 6.085, "alpha": 107.71, "beta": 105.15, "gamma": 98.59}, "sites": [["Co", "2i", 0.36, 0.2772, 0.4567], ["Ni", "2i", 0.4559, 0.0914, 0.8199], ["Pt", "1a", 0, 0, 0], ["Pt", "2i", 0.1103, 0.8319, 0.3745], ["Pt", "2i", 0.1952, 0.6482, 0.7286], ["Pt", "2i", 0.2787, 0.4627, 0.1002]], "relaxed_in": "r²SCAN", "starting_structure": "a calculated one from the Alexandria database"}, "ground_state": {"method": "r²SCAN", "program": "dft", "energy_above_hull_meV_per_atom": 29}, "notes_on_the_results": {"notes": ["By their coarse meshes of k-points, the list's energies can be several meV off.", "The polarisation is averaged over about 0.1 eV, and is negative since it favours the minority spin.", "This is the lowest state found from 35 collinear starts. The list's distances and energies, per Co or Ni atom, are from rougher runs with fewer k-points, on the structure relaxed from parallel spins. With the two compared states relaxed and with the full k-points, the best other state (spins opposed in all of the Co–Co pairs at 2.65 Å, none of Ni–Ni at 2.71 Å, none of Co–Ni at 2.76 Å and none at 3.75 Å) lies 53 meV per Co or Ni atom higher. The list leaves out further states, from +63 up."]}}